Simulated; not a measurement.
{"formula": "Ni2CuGa", "space_group": "Pmmn", "property": "plasma frequency and Fermi velocity", "method": {"name": "r²SCAN", "program": "The DFT code and BoltzTraP2 26.3.1", "known_error": "In our tests on 28 metals, its plasma frequencies missed the measured ones by 13% in the median and were mostly too high, most of all in the magnets Fe and FeSn, at 1.7 and 2.6 times the measured."}, "notes": ["BoltzTraP2 interpolated the bands from 360 irreducible k-points. The sums over the Fermi surface are at 300 K, without spin–orbit coupling. The plasma frequency is Drude's, unscreened. All electrons are taken to have one mean free path λ, which isn't calculated. Correlations that make electrons heavier are left out."], "caution": "The crystal's structure or ground state is in some doubt; see the notes after the results.", "structure": {"origin_choice": 2, "cell": {"a": 4.102, "b": 5.29, "c": 4.176}, "sites": [["Ni", "4e", 0.25, 0.5004, 0.2047], ["Cu", "2a", 0.25, 0.25, 0.7077], ["Ga", "2b", 0.25, 0.75, 0.7083]], "relaxed_in": "r²SCAN", "starting_structure": "a calculated one from the Alexandria database"}, "values": {"plasma_frequency_eV": 5.86, "rms_fermi_velocity_1e5_m_per_s": 5.99, "resistivity_times_mean_free_path_1e-16_ohm_m2": 8.85, "lowest_plasma_frequency_eV": 5.02, "highest_plasma_frequency_eV": 6.38, "resistivity_times_mean_free_path_along_best_axis_1e-16_ohm_m2": 7.16, "resistivity_times_mean_free_path_along_worst_axis_1e-16_ohm_m2": 13.2}, "ground_state": {"method": "r²SCAN", "program": "dft", "energy_above_hull_meV_per_atom": 15, "magnetic_order": "none"}, "notes_on_the_results": {"notes": ["The plasma frequency is 6.38 eV along a, 6.09 along c and 5.02 along b, with a root mean square of 5.86. On their own k-mesh, these sums have 0.42 states per eV and atom at the Fermi level.", "The resistivity times λ is 7.16 × 10⁻¹⁶ Ω m² along a, 8.10 along c and 13.2 along b, with a harmonic mean of 8.85.", "The remaining notes are on the crystal's structure and ground state.", "The crystal lies 15 meV per atom above another structure of this formula, one from our own calculations in space group I4/mmm."]}, "run_times": {"this_property": ["r²SCAN single point with band energies (8 atoms, 490 k-points, bands at 148 k-points): 20 s on 4 vCPUs (AMD EPYC).", "r²SCAN single point with band energies, 2 runs (8 atoms, 490 k-points): 10 s (bands at 360 k-points) and 17 s (bands at 320 k-points) on 16 vCPUs (AMD EPYC).", "BoltzTraP2, band interpolation and Boltzmann transport, 2 runs (8 atoms, 6 bands): 8 s (360 irreducible k-points) and 9 s (148 irreducible k-points) on 4 vCPUs (AMD EPYC).", "Together these used 9.7 vCPU-minutes."]}}